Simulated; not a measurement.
{"formula": "BaAu2GeS4", "space_group": "C222_1", "property": "surface energy and band edges", "of": {"face": "(0 1 1)", "termination": "AuS, with 3 S at 0.15 Å beneath it as cut"}, "method": {"name": "r²SCAN on a slab, with HSE06 for the band edges that are marked so", "program": "dft", "known_error": "In our tests on ten faces, ionisation energies were on average 0.4 eV off in HSE06 and 0.8 in r²SCAN, and up to 1.1 and 1.7 too low (MgO), and seven faces' affinities 0.3 and 0.4 eV off on average, and up to 0.9 and 1.2; the surface energy is untested."}, "notes": ["The cut breaks 7.9 Ba–S (3.24 to 3.53 Å) bonds per nm², besides 7.9 Au–S (3.17 to 3.28 Å) contacts, for the two new faces together.", "The slab is bare and stoichiometric. A learned potential (PET-OMat) chose its cut and starting positions, from which r²SCAN relaxed it, with its middle held. A reconstruction may have been missed.", "The values leave out spin–orbit coupling.", "The remaining notes are on the crystal's structure and ground state.", "The gap in r²SCAN is typically 20 to 30% too narrow, by our tests."], "structure": {"cell": {"a": 6.471, "b": 11.122, "c": 11.096}, "sites": [["Ba", "4b", 0, 0.2272, 0.25], ["Au", "8c", 0.0207, 0.0925, 0.5932], ["Ge", "4a", 0.4791, 0, 0], ["S", "8c", 0.1806, 0.335, 1], ["S", "8c", 0.2167, 0.4903, 0.3324]], "relaxed_in": "r²SCAN", "starting_structure": "a guess, made by putting other elements into another crystal's structure, and relaxing or resizing it with learned potentials", "slab": {"atoms": 80, "thickness_A": 19.6, "surface_cell": {"a": 6.47, "b": 15.71, "gamma": 90.0}}}, "values": {"surface_energy_J_per_m2": 0.25, "ionisation_energy_eV": 5.53, "electron_affinity_eV": 4.27, "ionisation_energy_hse06_eV": 5.81, "electron_affinity_hse06_eV": 4.07, "gap_at_face_eV": 1.26, "tensile_surface_stress_averaged_over_directions_N_per_m": 0.9, "outer_atoms_move_out_from_slab_middle_A": {"S": -0.02, "Au": -0.03}}, "ground_state": {"method": "r²SCAN", "program": "dft", "energy_above_hull_meV_per_atom": 0, "magnetic_order": "none"}, "run_times": {"this_property": ["The learned potential PET-OMat, first guess at the structure, which DFT may not use (16 atoms): 9 s on 4 vCPUs (AMD EPYC).", "The learned potential PET-OMat, screening and relaxations of candidate slabs, 3 runs (at most 128 atoms): from 49 s (1 face) to 9.2 min (12 faces) on 16 vCPUs, summing to 11 min.", "r²SCAN relaxation in a fixed cell, 8 runs (6 k-points, cell with vacuum): from 28 s (32 atoms, 4 steps) to 67 s (80 atoms, 5 steps) on 16 vCPUs, summing to 5.8 min.", "r²SCAN single point, 6 runs (8 k-points, cell with vacuum): from 22 s (32 atoms) to 56 s (80 atoms) on 16 vCPUs (Intel Xeon), summing to 3.9 min.", "r²SCAN single point, 9 runs: from 32 s (16 atoms, 40 k-points) to 69 s (32 atoms, 8 k-points, cell with vacuum) on 4 vCPUs (Intel Xeon), summing to 7.5 min.", "r²SCAN single point with band energies, 4 runs (8 k-points, bands at 14 k-points, cell with vacuum): from 56 s (48 atoms) to 2.9 min (80 atoms) on 16 vCPUs (Intel Xeon), summing to 7.4 min.", "r²SCAN single point with band energies, 2 runs (16 atoms, bands at 1 k-point): 13 s (24 k-points) and 17 s (63 k-points) on 4 vCPUs (Intel Xeon).", "HSE06 single point with band energies (16 atoms, 63 k-points, bands at 1 k-point): 19 s on 32 vCPUs (AMD EPYC).", "HSE06 single point, 4 runs (cell with vacuum): from 57 s (32 atoms, 4 k-points) to 88 s (48 atoms, 2 k-points) on 16 vCPUs, summing to 4.5 min.", "Together these used 9.5 vCPU-hours.", "These runs were for 4 cuts of its faces together."]}}